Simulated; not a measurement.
{"formula": "NiRhPdSn", "space_group": "I-4m2", "property": "electric field gradients and quadrupole couplings", "method": {"name": "r²SCAN", "program": "our DFT code", "known_error": "In our tests on 74 crystals, none a known magnet or with a U, 83 quadrupole couplings lay typically 10% from the measured ones, but small ones can be far off, and in four salts with nearly degenerate d orbitals Fe's Mössbauer splittings were mostly 1.6 to 3 times too large."}, "notes": ["The gradients are for atoms at rest. Vzz is the tensor's principal value of largest size. A coupling is the size of eQVzz/h, for the isotope's tabulated quadrupole moment Q (Stone, IAEA, INDC(NDS)-0833, 2021).", "Spin–orbit coupling is left out, which can move the gradients at and beside Sn. In our tests it moved some heavy elements' by next to nothing, and Bi's in Bi₂Se₃ by over half.", "The gradient at Pd is what is left of large parts that cancel. In our repeats of gradients over 0.3 × 10²¹ V/m² that passed our other checks, our DFT code's and VASP's sizes differed by over a quarter at 3 of 36 sites of Pd and 12 of 55 of Pt.", "The gradient at Ni is less sure than the known error says. In our repeats of gradients over 0.3 × 10²¹ V/m² that passed our other checks, our DFT code's and VASP's sizes differed by over a quarter at 17 of 48 sites of Ni and 12 of 44 of Ir, against 4% of all others.", "The gradients are those of the magnetic state, whose order, uneven filling of the orbitals or slight distortion can give a site a gradient or an asymmetry that the structure's symmetry forbids. Where it makes a site's atoms differ, the largest is given. An NQR line leaves out the hyperfine field of that order, which would split it.", "The remaining notes are on the crystal's structure and ground state.", "r²SCAN can give a metal moments that are too large, or that the real one lacks, and can choose the wrong order."], "caution": "Some of these results are doubtful; see the notes after them.", "values": {"sites": {"Ni": {"Vzz_1e21_V_per_m2": -3.52, "asymmetry": 0.37, "Vzz_axis": "along its bonds to Pd and Rh", "isotope": "61Ni", "quadrupole_coupling_size_MHz": 13.8, "highest_NQR_line_MHz": 7.04}, "Rh": {"Vzz_1e21_V_per_m2": 4.06, "asymmetry": 0.07}, "Pd": {"Vzz_1e21_V_per_m2": 6.16, "asymmetry": 0.0, "isotope": "105Pd", "quadrupole_coupling_size_MHz": 98.3, "highest_NQR_line_MHz": 29.5}, "Sn": {"Vzz_1e21_V_per_m2": -4.28, "asymmetry": 0.19}}}, "structure": {"cell": {"a": 4.076, "c": 7.103}, "sites": [["Ni", "2a", 0, 0, 0], ["Rh", "2c", 0, 0.5, 0.25], ["Pd", "2d", 0, 0.5, 0.75], ["Sn", "2b", 0, 0, 0.5]], "relaxed_in": "r²SCAN", "starting_structure": "a calculated one from the Alexandria database"}, "ground_state": {"method": "r²SCAN", "program": "our DFT code", "energy_above_hull_meV_per_atom": 55, "magnetic_order": "antiferromagnetic", "kind_of_order_is_decided_in_this_method": false}, "notes_on_the_results": {"notes": ["By Löwdin's projections, Ni's d orbitals hold 8.81 electrons, and dxy + dx²−y² − (dxz + dyz)/2 − dz² is −0.10, with z along the axis of Vzz. These counts move charge from anions to cations, so they compare only between sites with like neighbours, and to about 0.03 electron. A positive imbalance makes Vzz more positive, but uneven p orbitals, which aren't counted, often outweigh it.", "At Rh, Pd and Sn, a coarser mesh of k-points may change the gradient by up to a quarter, or by 0.04 × 10²¹ V/m² where it is small.", "The remaining notes are on the crystal's structure and ground state.", "The magnetic order is undecided, since the lowest states are too close to rank with confidence.", "In its magnetic order, a distortion strains the crystal by up to 0.3% and shifts atoms by up to 0.02 Å, which is averaged out in the structure that is given."]}, "run_times": {"this_property": ["Our DFT code, r²SCAN single point with electric field gradients, 2 runs (8 atoms, spin-polarised): 2.5 min (1,620 k-points) and 4.0 min (3,136 k-points) on 16 vCPUs (AMD EPYC).", "Our DFT code, r²SCAN single point (8 atoms, 800 k-points, spin-polarised): 84 s on 16 vCPUs (AMD EPYC).", "Together these used 2.1 vCPU-hours."]}}